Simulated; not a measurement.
{"formula": "PbCu2F6", "space_group": "C2/m", "property": "effective masses", "method": {"name": "r²SCAN without spin–orbit coupling or phonons, as the bare bands' conductivity masses, averaged over each edge's carriers at 300 K", "program": "The DFT code and BoltzTraP2 26.3.1"}, "notes": ["A carrier's mass is the harmonic mean over directions.", "The distance to the next band is the least at one k-point, among the states within 0.1 eV of the edge.", "Spin–orbit coupling on its heavy atoms can change the masses markedly.", "The moments are held in their order, which a real crystal may have lost at 300 K. Another order, even of nearly the same energy, can halve or double a heavy mass.", "Values are capped at 50 mₑ. A heavier mass is only rough, and the interpolation's noise can make it far too light.", "The remaining notes are on the crystal's structure and ground state.", "r²SCAN can choose the wrong magnetic order, or give one to a crystal that really has none."], "caution": "Some of these results are doubtful; see the notes after them.", "values": {"electron_mass_mₑ": 25, "electron_masses_by_direction_mₑ": {"at 14° from the normal to the ab plane": 18, "along b": 27, "at 14° from a": 34}, "electron_density_of_states_mass_mₑ": 15, "effective_density_of_conduction_states_at_300_K_per_cm3": 1.5e+21, "distance_to_the_next_conduction_band_of_its_spin_eV": 0.0, "hole_mass_mₑ": 20, "hole_masses_by_direction_mₑ": {"at 11° from [10−1]": 9.8, "at 6° from [101]": 30, "along b": "over 50"}, "hole_density_of_states_mass_mₑ": 18, "effective_density_of_valence_states_at_300_K_per_cm3": 2e+21, "distance_to_the_next_valence_band_of_its_spin_eV": 0.0}, "structure": {"cell": {"a": 5.692, "b": 8.813, "c": 5.241, "beta": 94.43}, "sites": [["Pb", "2a", 0, 0, 0], ["Cu", "4h", 0, 0.3315, 0.5], ["F", "4i", 0.3714, 0, 0.2939], ["F", "8j", 0.1612, 0.1867, 0.7146]], "relaxed_in": "r²SCAN", "starting_structure": "a calculated one from the Alexandria database"}, "ground_state": {"method": "r²SCAN", "program": "dft", "energy_above_hull_meV_per_atom": 31, "magnetic_order": "antiferromagnetic"}, "notes_on_the_results": {"notes": ["Holes: 9.75 mₑ at 11° from [10−1], 29.8 at 6° from [101] and 78 along b, with a harmonic mean of 20.1. Their density-of-states mass, with all bands and valleys, is 18.3 mₑ. At the edge's own wavevector, the next band of its spin lies 0.11 eV lower. Among the states within 0.1 eV of the edge, that vertical distance falls to zero.", "The gap of these bands, 1.44 eV, is well under HSE06's, 4.37, but HSE06 can overstate the gaps of such compounds, so either may be the nearer.", "The magnetic cell is twice as large as the crystal's primitive cell. That folds the bands, so the next band can be the same one, brought from another wavevector.", "The remaining notes are on the crystal's structure and ground state.", "The crystal's relaxation began in space group P-31m with 9 atoms in the primitive cell, and didn't keep that symmetry.", "Against the structure on which the magnetic orders were first compared, the lowest one's relaxation strains the crystal by up to 8.2% and shifts atoms by up to 0.13 Å.", "Without a U, the gap in r²SCAN of a compound with moments on an open d shell can be several times too narrow."], "on_the_method": {"known_error": "We have no test on magnets or on bands as narrow as its electrons' and holes', whose masses depend strongly on the functional, and whose real carriers often hop as small polarons."}}, "run_times": {"this_property": ["r²SCAN single point with band energies, 6 runs (18 atoms, 150 k-points, spin-polarised): from 6 s (bands at 1 k-point) to 46 s (bands at 320 k-points) on 16 vCPUs, summing to 2.5 min.", "BoltzTraP2, band interpolation and Boltzmann transport (18 atoms, 8 bands, 228 irreducible k-points): 5 s on 4 vCPUs (AMD EPYC).", "Together these used 41 vCPU-minutes."]}}